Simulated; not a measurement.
{"formula": "Mg4Rh7Sb6", "space_group": "Im-3m", "property": "relaxed structure and formation energy", "method": {"name": "r²SCAN", "program": "dft", "known_error": "On compounds other than oxides and halides in our tests, it missed measured formation enthalpies by 0.06 eV per atom and volumes by 1.6% on average. Its competing phases and elements may have used any of our builds. Put on one zero, their energies agreed within 0.13 meV per atom in nine of ten, but about one magnetic run in fifty ended in another state."}, "notes": ["A learned potential took the relaxation's first steps, and DFT finished it. No distortion of lower symmetry was looked for, except any that an order of spins or orbitals brings, so the crystal may be unstable against one.", "The values with spin–orbit coupling rest on a further run, with no atom moved. All the others leave it out.", "The hull is built from a list of measured and predicted phases of these elements, in the same method. Most of those were relaxed by a learned potential and then loosely by DFT, which in a few left the potential's cell as it was.", "In our tests the cohesive energies of 22 transition metals missed by 0.4 eV per atom on average, and a compound carries its elements' errors in proportion.", "The states at the Fermi level are averaged over about 0.1 eV.", "A label such as Rh1 counts that element's sites, in the structure's order.", "The formation energy is relative to hcp Mg, fcc Rh and rhombohedral Sb.", "Our list of phases has no other structure of this formula, so none was compared."], "structure": {"cell": {"a": 8.503}, "sites": [["Mg", "8c", 0.25, 0.25, 0.25], ["Rh", "2a", 0, 0, 0], ["Rh", "12d", 0.25, 0, 0.5], ["Sb", "12e", 0.3135, 0, 0]], "relaxed_in": "r²SCAN", "before_relaxation": {"source": "a guess, made by putting other elements into another crystal's structure, and relaxing or resizing it with learned potentials", "space_group": "Im-3m", "cell": {"a": 8.509}, "sites": [["Mg", "8c", 0.25, 0.25, 0.25], ["Rh", "2a", 0, 0, 0], ["Rh", "12d", 0.25, 0, 0.5], ["Sb", "12e", 0.3133, 0, 0]]}}, "values": {"formation_energy_eV_per_atom": -0.58, "energy_above_hull_meV_per_atom": 36, "cohesive_energy_eV_per_atom": 4.12, "band_gap_eV": 0.0, "states_at_fermi_level_per_eV_per_atom": 0.26, "unenhanced_sommerfeld_coefficient_mJ_per_K2_per_mol_of_atoms": 0.62, "density_g_per_cm3": 8.36, "volume_Å3_per_atom": 18.08, "magnetic_order": "none", "formation_energy_with_spin_orbit_eV_per_atom": -0.574, "band_gap_with_spin_orbit_eV": 0.0, "states_at_fermi_level_with_spin_orbit_per_eV_per_atom": 0.27, "dimensions_of_bonding": 3, "is_polar": false, "nearest_neighbours_Å": {"Rh–Sb": 2.65, "Mg–Rh": 3.01}, "neighbours": {"Mg": "6 Rh at 3.01 Å and 6 Sb at 3.05 Å [distorted cuboctahedron]", "Rh1": "6 Sb at 2.67 Å [octahedron]", "Rh2": "4 Sb at 2.65 Å, 4 Rh at 3.01 Å and 4 Mg at 3.01 Å", "Sb": "5 Rh (4 at 2.65 and 1 at 2.67 Å), 4 Mg at 3.05 Å and 1 Sb at 3.17 Å"}, "lowest_mixture_of_other_formulas": [{"formula": "Mg2Rh3Sb2", "space_group": "R3m", "share_of_atoms": 0.824, "formation_energy_eV_per_atom": -0.64, "structure_is_by_analogy": true}, {"formula": "RhSb2", "space_group": "P2_1/c", "share_of_atoms": 0.176, "formation_energy_eV_per_atom": -0.505, "structure_is_from": "the Materials Project"}], "energy_above_that_mixture_meV_per_atom": 36}, "notes_on_the_results": {"notes": ["The relaxed crystal is itself among the listed phases, one built by analogy with a form of Mg₄Rh₇As₆.", "No lower state came from starting with parallel spins."]}, "run_times": {"relaxation_and_ground_state": ["The learned potential PET-MAD, first guess at the structure, which DFT may not use (17 atoms): 15 s on 4 vCPUs (AMD EPYC).", "r²SCAN single point, 5 runs (17 atoms): from 11 s (5×5×5 k-mesh, light settings) to 22 s (5×5×5 k-mesh, spin-polarised, light settings) on 4 vCPUs (Intel Xeon), summing to 83 s.", "r²SCAN relaxation (17 atoms, 5×5×5 k-mesh, 4 steps): 7 s on 16 vCPUs (AMD EPYC).", "r²SCAN single point with band energies (17 atoms, 6×6×6 k-mesh, bands at 47 k-points): 8 s on 16 vCPUs (AMD EPYC).", "r²SCAN single point with density of states (17 atoms, 4×4×4 k-mesh, 8×8×8 k-mesh for the density of states): 30 s on 4 vCPUs (Intel Xeon).", "r²SCAN+SOC single point with density of states (17 atoms, 4×4×4 k-mesh, 8×8×8 k-mesh for the density of states): 16 s on 16 vCPUs (AMD EPYC).", "Together these used 17 vCPU-minutes."]}}